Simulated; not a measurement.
{"material": "amorphous Si₀.₈La₀.₂O₁.₃₈N₀.₃₅ on GaN", "family": "amorphous insulators on GaN and silicon carbide", "design": {"channel": "GaN", "host": "Si", "guest": "La", "share": 0.2, "nitrogen": 0.2}, "what": "band alignment of amorphous Si₀.₈La₀.₂O₁.₃₈N₀.₃₅ on GaN(0001)", "method": "The line-up is the mean of 10 stacks in r²SCAN, and the insulator's edges are the median of 6 vibrating cells in dielectric-dependent PBE0. All were quenched with the learned potential PET-MAD. The channel's edges are HSE06's, with spin–orbit coupling. The code is our DFT code, but for the channel's lattice and spin–orbit shift and the permittivity, which are VASP's. The interfaces are abrupt, with no interlayer. A stack has a gap if r²SCAN gives it over 0.3 eV at its one k-point. The others are averaged in, and the barriers are unsound if they are the majority. The optical permittivity is from r²SCAN in VASP.", "check_against_measurements": {"summary": "Barriers for holes were compared with 18 photoemission values from three groups, mostly of simple oxides on GaN. A change of insulator within one group's values was 0.63 eV off, against 1.03 eV for predicting no change, but among the metal oxides alone it was hardly better than predicting no change. Barriers for electrons failed the same check (1.6 eV off, no better than no change), and oxynitrides, the interface's own dipole and the other properties are unchecked.", "properties": {"barrier for holes": {"bar": "missed, with an error in a change of 0.63 eV, where 0.5 was allowed and predicting no change gives 1.03", "least_change_taken_as_resolved": "0.65 eV"}}, "failed": {"barrier for electrons": "an error in a change of 1.63 eV, against a bar of 0.50 and 1.60 for predicting no change"}}, "known_limit": "Against 12 measured cases on GaN and SiC, ten of this method's conduction edges were within about 0.8 eV, as often high as low. MgO's was about 3 eV too low, and that of an oxide of Al and Ti 1.5 eV too high. So a change in the barrier for electrons between insulators was no better than predicting none.", "caveats": ["By our own rule, a cell is partly crystallised if its cations' strongest Bragg peak is over half a perfect crystal's. Glassy ones have 0.15 to 0.4 of it, and some lie between.", "The hybrid's gaps of these glasses can miss those of real films by about 2 eV either way. Silica's is 9.9 eV against a measured 8.9 (Afanas'ev and Stesmans, 2000), and MgO's barriers on GaN are 2.3 eV for holes and 0.1 for electrons, against a measured 1.2 and 2.8 (Supardan and colleagues, 2019)."], "against_photoemission": "This very pair wasn't compared. In the check's SiO₂ on GaN, the barrier for holes is within 0.1 eV of the median of 2 series of measurements (whose values span 1.2 eV). Nitrogen moves the valence edge, and this design may miss by another amount.", "percent_of_stacks_with_a_gap": 70.0, "channel_gap_ev": 3.154, "values": {"electron_barrier_ev": 3.024, "hole_barrier_ev": 0.364, "insulator_gap_ev": 6.542, "density_g_cm3": 3.29, "optical_permittivity": 2.835}, "standard_errors_of_sampling": {"electron_barrier_ev": 0.172, "hole_barrier_ev": 0.184, "insulator_gap_ev": 0.152, "density_g_cm3": 0.032, "optical_permittivity": 0.021}, "partly_crystallised_but_counted_with_the_rest": {"stacks": "0 of 10", "cells_of_the_glass": "0 of 6"}, "definitions": "The barrier for holes is the channel's valence edge less the insulator's, and that for electrons is the insulator's conduction edge less the channel's. By our own rule, the glass's valence edge passes over one filled level for every 20 anions, which in oxides usually puts it 0.2 to 0.7 eV under the highest, and with nitrogen can put it further. Its conduction edge passes over up to as many empty levels that are spread over fewer than ten atoms.", "run_times": ["r²SCAN and HSE06 on the channel's crystal in our DFT code (4 atoms): 11 s on 16 vCPUs (Intel Xeon).", "melt, quench and vibrations of the glass with PET-MAD, 6 runs (109 atoms): 843 to 1,256 s each on 4 vCPUs (Intel Xeon).", "r²SCAN relaxation of the glass in our DFT code, 6 runs (109 atoms): 175 to 300 s each on 16 vCPUs (AMD EPYC, Intel Xeon).", "levels of the glass in our DFT code, once with HSE06 and twice with dielectric-dependent PBE0, 6 runs (109 atoms): 195 to 388 s each on 16 vCPUs (AMD EPYC, Intel Xeon).", "melt and quench of the insulator on the channel with PET-MAD, 10 runs (299 atoms): 938 to 2,266 s each on 16 vCPUs (AMD EPYC, Intel Xeon).", "r²SCAN relaxation of the stack in our DFT code, 10 runs (389 atoms): 418 to 1,107 s each on 16 vCPUs (AMD EPYC, Intel Xeon)."]}